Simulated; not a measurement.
{"material": "LaGaO₃/Na₀.₅Ag₀.₅Ta₀.₇₅Nb₀.₂₅O₃ on SrTiO₃(001)", "family": "junctions of perovskite oxides", "design": {"substrate": "SrTiO3", "face": "001", "first": "LaGaO3", "second": "Na0.5Ag0.5Ta0.75Nb0.25O3"}, "junction": "LaGaO₃/Na₀.₅Ag₀.₅Ta₀.₇₅Nb₀.₂₅O₃ on SrTiO₃(001)", "structure": "perovskite", "substrate": "SrTiO₃", "face": "(001)", "method": {"program": "dft", "version": "0.2.0 for most permittivities and relaxations of superlattices", "settings": "PAW at 520 eV. Each layer is relaxed in r²SCAN as a strained bulk crystal. Its band edges are those of a dielectric-dependent hybrid, which is PBE0 with its share of exact exchange set once to the inverse of the layer's electronic permittivity in r²SCAN. r²SCAN adds the shifts from a finer k-mesh and from spin–orbit coupling. The potentials at the atoms of an r²SCAN superlattice line up the two layers, whose middles are held while the interfaces relax, and the barriers are the mean of its two interfaces'."}, "check_against_measurements": {"summary": "The barrier for holes was compared with five measured junctions (Schafranek et al., 2011; Treske et al., 2015; Baniecki et al., 2017; Kim et al., 2019; Hoffmann et al., 2026), which are too few for a verdict. Two of the five are photoemission values that their authors think 0.3 and 0.4 eV too small, and two more junctions were left out since laboratories disagree. Its mean error was 0.58 eV in a value, more than the measured values' mean size of 0.34 eV, and 0.43 eV in a change between two junctions, which beats predicting no change (0.73 eV) only through one of the five. Two barriers calculated as 1.1 eV were measured as 0.16 and 0.30 eV, and one calculated as −0.54 eV as 0.15 eV. HSE06, which hadn't been chosen beforehand, did better on the same five, with 0.37 eV in a value and 0.16 eV in a change. The barrier for electrons did worse than predicting no change, with a mean error of 1.2 eV on six junctions, whose values were derived from valence offsets and gaps, or from tunnelling fits that their authors call underestimates (Kim et al., 2017 and 2019; Cho et al., 2021). Alloys and the gaps are unchecked.", "properties": {"barrier for holes": {"bar": "missed, with too few cases, an error in a change of 0.43 eV, against a bar of 0.35 and 0.73 for predicting no change, and an error in a value of 0.58 eV, against a bar of 0.17", "least_change_taken_as_resolved": "0.75 eV"}}, "failed": {"barrier for electrons": "an error in a change of 0.83 eV, against a bar of 0.13 and 0.27 for predicting no change"}}, "warnings": "An alloy is one small ordered cell, the interfaces are undoped, and the atoms don't vibrate. Whether a layer could be grown, or would relax its strain, separate or take another structure, is untested. Each bulk layer keeps a centre of inversion, so a ferroelectric is calculated unpolarised. The superlattice's free planes can polarise. In five junctions with a titanate, barring their moves in the plane changed the r²SCAN line-up by up to 0.05 eV. Relaxed in the DFT code's r²SCAN, eleven alloys' lattice constants lay from 0.1% below to 0.8% above the interpolated ones, so an alloy's strains can be out by that much. Two B cations in equal amounts are in rock-salt order, whose gap may be far from a random alloy's. The layers share an AO plane at one interface and a BO₂ plane at the other, and the barriers are the mean of the two. Those planes leave no charge even where the cations' valences differ, so any electron gas is left out.", "definitions": "The barrier for electrons is the second layer's conduction edge less the first's, and that for holes is the first's valence edge less the second's. Of the four methods, the last is the result, and the only one that the check against measurements speaks of. The substrate only sets the lattice in the plane. Strain is positive under tension, against a lattice that in an alloy is interpolated linearly between calculated ones.", "barriers_from_the_first_layer_into_the_second_eV": {"r²SCAN": {"electrons": -1.951, "holes": -0.333}, "HSE06": {"electrons": -1.973, "holes": -0.279}, "dielectric-dependent hybrid": {"electrons": -2.007, "holes": -0.522}, "that hybrid with spin–orbit coupling": {"electrons": -2.039, "holes": -0.602}}, "calculated_alignment": "straddling (type I)", "layers": [{"material": "LaGaO₃", "is_an_ordered_model_of_an_alloy": false, "strains_along_the_cell_vectors_in_the_plane_percent": [0.27, 0.27], "principal_strains_in_the_plane_percent": [0.27, 0.27], "strain_along_the_growth_percent": -0.28, "mean_bonds_A": {"Ga–O": 1.982}, "mean_B_O_B_angles_degrees": {"in the plane": 160.0, "across the plane": 157.4}, "electronic_permittivity_r2scan": 4.63, "share_of_exact_exchange": 0.216, "orbitals_of_the_edges_r2scan": {"valence": {"O 2p": 0.932, "La 5p": 0.015, "La 5d": 0.04, "La 4f": 0.008}, "conduction": {"O 2s": 0.251, "O 2p": 0.09, "Ga 4s": 0.512, "La 5s": 0.013, "La 6s": 0.073, "La 5d": 0.052, "La 4f": 0.009}}, "gap_eV": {"r²SCAN": 4.358, "HSE06": 5.389, "dielectric-dependent hybrid": 5.776, "that hybrid with spin–orbit coupling": 5.777}, "structure_before_relaxing_A": {"symbols": ["O", "O", "O", "O", "O", "O", "O", "O", "O", "O", "O", "O", "Ga", "Ga", "Ga", "Ga", "La", "La", "La", "La"], "cell": [[5.524, 0.0, 0.0], [0.0, 5.524, 0.0], [0.0, 0.0, 7.777301]], "positions": [[1.2429, 1.5191, -0.194455], [4.0049, 1.2429, 0.194455], [1.5191, 4.2811, -0.194455], [4.2811, 4.0049, 0.194455], [0.276168, 0.0, 1.944325], [2.485832, 2.762, 1.944325], [1.2429, 1.5191, 4.083106], [4.0049, 1.2429, 3.694196], [1.5191, 4.2811, 4.083106], [4.2811, 4.0049, 3.694196], [-0.276168, 0.0, 5.832976], [3.038168, 2.762, 5.832976], [0.0, 0.0, 0.0], [2.762, 2.762, 0.0], [0.0, 0.0, 3.888651], [2.762, 2.762, 3.888651], [2.762, 0.0, 1.944325], [0.0, 2.762, 1.944325], [2.762, 0.0, 5.832976], [0.0, 2.762, 5.832976]]}, "structure_after_relaxing_A": {"symbols": ["O", "O", "O", "O", "O", "O", "O", "O", "O", "O", "O", "O", "Ga", "Ga", "Ga", "Ga", "La", "La", "La", "La"], "cell": [[5.524, 0.0, 0.0], [0.0, 5.524, 0.0], [0.0, 0.0, 7.768151]], "positions": [[1.249102, 1.516124, 7.479342], [4.011102, 1.245876, 0.288809], [1.512898, 4.278124, 7.479342], [4.274898, 4.007876, 0.288809], [0.384251, 0.051706, 1.942038], [2.377749, 2.813706, 1.942038], [1.249102, 1.516124, 4.172884], [4.011102, 1.245876, 3.595267], [1.512898, 4.278124, 4.172884], [4.274898, 4.007876, 3.595267], [5.139749, -0.051706, 5.826113], [3.146251, 2.710294, 5.826113], [0.0, -0.0, 0.0], [2.762, 2.762, 0.0], [0.0, -0.0, 3.884075], [2.762, 2.762, 3.884075], [2.792411, -0.119571, 1.942038], [-0.030411, 2.642429, 1.942038], [2.731589, 0.119571, 5.826113], [0.030411, 2.881571, 5.826113]]}}, {"material": "Na₀.₅Ag₀.₅Ta₀.₇₅Nb₀.₂₅O₃", "is_an_ordered_model_of_an_alloy": true, "strains_along_the_cell_vectors_in_the_plane_percent": [0.02, 0.02], "principal_strains_in_the_plane_percent": [0.02, 0.02], "strain_along_the_growth_percent": 0.35, "mean_bonds_A": {"Ta–O": 1.986, "Nb–O": 1.988}, "mean_B_O_B_angles_degrees": {"in the plane": 159.1, "across the plane": 161.1}, "electronic_permittivity_r2scan": 5.59, "share_of_exact_exchange": 0.179, "orbitals_of_the_edges_r2scan": {"valence": {"O 2p": 0.422, "Ag 4d": 0.576}, "conduction": {"O 2p": 0.012, "Ta 5d": 0.413, "Nb 4d": 0.564, "Ag 4d": 0.009}}, "gap_eV": {"r²SCAN": 2.074, "HSE06": 3.138, "dielectric-dependent hybrid": 3.247, "that hybrid with spin–orbit coupling": 3.135}, "structure_before_relaxing_A": {"symbols": ["O", "O", "O", "O", "O", "O", "O", "O", "O", "O", "O", "O", "Ta", "Ta", "Ta", "Nb", "Na", "Ag", "Na", "Ag"], "cell": [[5.524, 0.0, 0.0], [0.0, 5.524, 0.0], [0.0, 0.0, 7.809152]], "positions": [[1.2429, 1.5191, -0.195246], [4.0049, 1.2429, 0.195246], [1.5191, 4.2811, -0.195246], [4.2811, 4.0049, 0.195246], [0.276175, 0.0, 1.952288], [2.485825, 2.762, 1.952288], [1.2429, 1.5191, 4.099822], [4.0049, 1.2429, 3.70933], [1.5191, 4.2811, 4.099822], [4.2811, 4.0049, 3.70933], [-0.276175, 0.0, 5.856864], [3.038175, 2.762, 5.856864], [0.0, 0.0, 0.0], [2.762, 2.762, 0.0], [0.0, 0.0, 3.904576], [2.762, 2.762, 3.904576], [2.762, 0.0, 1.952288], [0.0, 2.762, 1.952288], [2.762, 0.0, 5.856864], [0.0, 2.762, 5.856864]]}, "structure_after_relaxing_A": {"symbols": ["O", "O", "O", "O", "O", "O", "O", "O", "O", "O", "O", "O", "Ta", "Ta", "Ta", "Nb", "Na", "Ag", "Na", "Ag"], "cell": [[5.524, 0.0, 0.0], [0.0, 5.524, 0.0], [0.001716, -0.002067, 7.837576]], "positions": [[1.214175, 1.547204, 7.51163], [3.924023, 1.162038, 0.01585], [1.601693, 4.359896, 7.821727], [4.311541, 3.974729, 0.325946], [0.214038, 0.245993, 1.959473], [2.496628, 2.575209, 1.958237], [1.205997, 1.552964, 4.244525], [3.918995, 1.154109, 3.903027], [1.606721, 4.367824, 3.934549], [4.319719, 3.968969, 3.593051], [5.311678, -0.248059, 5.878103], [3.029088, 2.946724, 5.87934], [0.0, -0.0, -0.0], [2.762, 2.762, -0.0], [0.000858, -0.001033, 3.918788], [2.762858, 2.760967, 3.918788], [2.779953, -0.025864, 1.964217], [0.035784, 2.724081, 1.961902], [2.745763, 0.023798, 5.87336], [-0.034068, 2.797852, 5.875674]]}}], "superlattice": {"thicknesses_A": {"LaGaO₃": 21.4, "Na₀.₅Ag₀.₅Ta₀.₇₅Nb₀.₂₅O₃": 25.5}, "atoms_held": [1, 3, 6, 8, 11, 14, 17, 20, 23, 26, 29, 31, 34, 36, 39, 42, 45, 48, 51, 53, 56, 59, 63, 66, 70, 73, 76, 79, 82, 85, 89, 92, 95, 98, 102, 105, 108, 111, 115, 118], "structure_before_relaxing_A": {"symbols": ["O", "O", "O", "O", "O", "O", "O", "O", "O", "O", "O", "O", "O", "O", "O", "O", "O", "O", "O", "O", "O", "O", "O", "O", "O", "O", "O", "O", "O", "O", "O", "O", "O", "Ga", "Ga", "Ga", "Ga", "Ga", "Ga", "Ga", "Ga", "Ga", "Ga", "Ga", "La", "La", "La", "La", "La", "La", "La", "La", "La", "La", "La", "O", "O", "O", "O", "O", "O", "O", "O", "O", "O", "O", "O", "O", "O", "O", "O", "O", "O", "O", "O", "O", "O", "O", "O", "O", "O", "O", "O", "O", "O", "O", "O", "O", "O", "O", "O", "O", "O", "O", "Ta", "Ta", "Ta", "Ta", "Ta", "Ta", "Ta", "Ta", "Ta", "Ta", "Nb", "Nb", "Nb", "Na", "Na", "Na", "Ag", "Ag", "Ag", "Na", "Na", "Na", "Na", "Ag", "Ag", "Ag"], "cell": [[5.524, 0.0, 0.0], [0.0, 5.524, 0.0], [0.005577, -0.006718, 46.834537]], "positions": [[1.254679, 1.509406, 46.545728], [1.249102, 1.516124, 7.479342], [1.249102, 1.516124, 15.247493], [4.011102, 1.245876, 8.05696], [4.011102, 1.245876, 15.825111], [1.518475, 4.271406, 46.545728], [1.512898, 4.278124, 7.479342], [1.512898, 4.278124, 15.247493], [4.274898, 4.007876, 8.05696], [4.274898, 4.007876, 15.825111], [0.384251, 0.051706, 1.942038], [0.384251, 0.051706, 9.710189], [0.384251, 0.051706, 17.47834], [2.377749, 2.813706, 1.942038], [2.377749, 2.813706, 9.710189], [2.377749, 2.813706, 17.47834], [1.249102, 1.516124, 4.172884], [1.249102, 1.516124, 11.941035], [1.249102, 1.516124, 19.709186], [4.011102, 1.245876, 3.595267], [4.011102, 1.245876, 11.363418], [4.011102, 1.245876, 19.131569], [1.512898, 4.278124, 4.172884], [1.512898, 4.278124, 11.941035], [1.512898, 4.278124, 19.709186], [4.274898, 4.007876, 3.595267], [4.274898, 4.007876, 11.363418], [4.274898, 4.007876, 19.131569], [5.139749, 5.472294, 5.826113], [5.139749, 5.472294, 13.594264], [3.146251, 2.710294, 5.826113], [3.146251, 2.710294, 13.594264], [3.146251, 2.710294, 21.362415], [0.0, -0.0, 0.0], [5.524, -0.0, 7.768151], [5.524, -0.0, 15.536302], [2.762, 2.762, 7.768151], [2.762, 2.762, 15.536302], [5.524, -0.0, 3.884075], [5.524, -0.0, 11.652226], [5.524, -0.0, 19.420377], [2.762, 2.762, 3.884075], [2.762, 2.762, 11.652226], [2.762, 2.762, 19.420377], [2.792411, 5.404429, 1.942038], [2.792411, 5.404429, 9.710189], [2.792411, 5.404429, 17.47834], [5.493589, 2.642429, 1.942038], [5.493589, 2.642429, 9.710189], [5.493589, 2.642429, 17.47834], [2.731589, 0.119571, 5.826113], [2.731589, 0.119571, 13.594264], [0.030411, 2.881571, 5.826113], [0.030411, 2.881571, 13.594264], [0.030411, 2.881571, 21.362415], [1.212888, 1.548754, 22.995863], [1.214604, 1.546687, 30.833439], [1.21632, 1.54462, 38.671015], [3.924452, 1.161521, 23.337659], [3.926168, 1.159454, 31.175235], [3.927884, 1.157387, 39.012811], [3.924023, 1.162038, 0.01585], [1.600406, 4.361446, 23.30596], [1.602122, 4.359379, 31.143536], [1.603838, 4.357312, 38.981112], [4.31197, 3.974212, 23.647755], [4.313686, 3.972145, 31.485331], [4.315402, 3.970078, 39.322907], [4.311541, 3.974729, 0.325946], [0.214467, 0.245476, 25.281282], [0.216183, 0.243409, 33.118858], [0.217899, 0.241342, 40.956434], [2.497057, 2.574692, 25.280046], [2.498773, 2.572625, 33.117622], [2.500489, 2.570558, 40.955198], [1.206426, 1.552447, 27.566334], [1.208142, 1.55038, 35.40391], [1.209858, 1.548313, 43.241486], [3.919424, 1.153592, 27.224836], [3.92114, 1.151525, 35.062412], [3.922856, 1.149458, 42.899988], [1.60715, 4.367307, 27.256358], [1.608866, 4.36524, 35.093934], [1.610582, 4.363173, 42.93151], [4.320148, 3.968452, 26.91486], [4.321864, 3.966385, 34.752436], [4.32358, 3.964318, 42.590012], [5.310391, 5.277491, 21.362336], [5.312107, 5.275424, 29.199912], [5.313823, 5.273357, 37.037488], [5.315539, 5.27129, 44.875064], [3.029517, 2.946207, 29.201149], [3.031233, 2.94414, 37.038725], [3.032949, 2.942073, 44.876301], [5.524429, -0.000517, 23.321809], [5.526145, -0.002584, 31.159385], [5.527861, -0.004651, 38.996961], [2.762429, 2.761483, 23.321809], [2.764145, 2.759416, 31.159385], [2.765861, 2.757349, 38.996961], [2.762, 2.762, -0.0], [5.525287, -0.00155, 27.240597], [5.527003, -0.003617, 35.078173], [5.528719, -0.005684, 42.915749], [2.763287, 2.76045, 27.240597], [2.765003, 2.758383, 35.078173], [2.766719, 2.756316, 42.915749], [2.780382, 5.497619, 25.286026], [2.782098, 5.495552, 33.123602], [2.783814, 5.493485, 40.961178], [0.036213, 2.723564, 25.283711], [0.037929, 2.721497, 33.121287], [0.039645, 2.71943, 40.958863], [2.744476, 0.025348, 21.357593], [2.746192, 0.023281, 29.195169], [2.747908, 0.021214, 37.032745], [2.749624, 0.019147, 44.870321], [5.490361, 2.797335, 29.197483], [5.492077, 2.795268, 37.035059], [5.493793, 2.793201, 44.872635]]}, "structure_after_relaxing_A": {"symbols": ["O", "O", "O", "O", "O", "O", "O", "O", "O", "O", "O", "O", "O", "O", "O", "O", "O", "O", "O", "O", "O", "O", "O", "O", "O", "O", "O", "O", "O", "O", "O", "O", "O", "Ga", "Ga", "Ga", "Ga", "Ga", "Ga", "Ga", "Ga", "Ga", "Ga", "Ga", "La", "La", "La", "La", "La", "La", "La", "La", "La", "La", "La", "O", "O", "O", "O", "O", "O", "O", "O", "O", "O", "O", "O", "O", "O", "O", "O", "O", "O", "O", "O", "O", "O", "O", "O", "O", "O", "O", "O", "O", "O", "O", "O", "O", "O", "O", "O", "O", "O", "O", "Ta", "Ta", "Ta", "Ta", "Ta", "Ta", "Ta", "Ta", "Ta", "Ta", "Nb", "Nb", "Nb", "Na", "Na", "Na", "Ag", "Ag", "Ag", "Na", "Na", "Na", "Na", "Ag", "Ag", "Ag"], "cell": [[5.524, 0.0, 0.0], [0.0, 5.524, 0.0], [0.005577, -0.006718, 46.834537]], "positions": [[1.289606, 1.492168, 46.63446], [1.249102, 1.516124, 7.479342], [1.236017, 1.528347, 15.247368], [4.011102, 1.245876, 8.05696], [3.998725, 1.231168, 15.825744], [1.538453, 4.282344, 46.734706], [1.512898, 4.278124, 7.479342], [1.516742, 4.281478, 15.241661], [4.274898, 4.007876, 8.05696], [4.279145, 4.004071, 15.810346], [0.362194, 0.091625, 1.952287], [0.384251, 0.051706, 9.710189], [0.381886, 0.02399, 17.462372], [2.415208, 2.750669, 1.9523], [2.377749, 2.813706, 9.710189], [2.404874, 2.808916, 17.46332], [1.26319, 1.514068, 4.186009], [1.249102, 1.516124, 11.941035], [1.276621, 1.473239, 19.628795], [4.024409, 1.269299, 3.630091], [4.011102, 1.245876, 11.363418], [4.111545, 1.331489, 19.13965], [1.508906, 4.273738, 4.149141], [1.512898, 4.278124, 11.941035], [1.42881, 4.177976, 19.667761], [4.261698, 4.023293, 3.602872], [4.274898, 4.007876, 11.363418], [4.247053, 4.028854, 19.154694], [5.14487, 5.466343, 5.827535], [5.139749, 5.472294, 13.594264], [3.145182, 2.724638, 5.83663], [3.146251, 2.710294, 13.594264], [3.083592, 2.68649, 21.409338], [-0.008421, -0.015896, -0.056925], [5.524, 0.0, 7.768151], [5.522206, -0.000726, 15.533924], [2.762, 2.762, 7.768151], [2.767867, 2.76576, 15.533849], [5.519811, 0.007554, 3.885513], [5.524, -0.0, 11.652226], [5.543727, -0.006325, 19.404112], [2.76974, 2.768794, 3.907995], [2.762, 2.762, 11.652226], [2.753013, 2.739226, 19.402385], [2.7703, 5.448241, 1.970698], [2.792411, 5.404429, 9.710189], [2.798846, 5.423449, 17.529614], [5.505611, 2.655418, 1.969692], [5.493589, 2.642429, 9.710189], [5.514458, 2.661585, 17.442213], [2.73355, 0.116223, 5.835308], [2.731589, 0.119571, 13.594264], [0.029488, 2.880599, 5.83557], [0.030411, 2.881571, 13.594264], [0.01464, 2.837294, 21.115609], [1.136752, 1.557247, 23.020211], [1.214604, 1.546687, 30.833439], [1.216206, 1.544364, 38.664429], [3.867269, 1.097613, 23.552505], [3.926168, 1.159454, 31.175235], [3.93271, 1.170453, 39.035093], [4.051096, 1.304952, 0.310717], [1.513296, 4.263805, 23.074778], [1.602122, 4.359379, 31.143536], [1.611141, 4.361765, 38.952446], [4.349971, 3.869739, 23.53616], [4.313686, 3.972145, 31.485331], [4.305437, 3.968329, 39.327652], [4.217095, 4.059663, 0.402964], [0.317512, 0.132093, 25.279957], [0.216183, 0.243409, 33.118858], [0.251642, 0.200323, 40.963039], [2.434719, 2.732868, 25.287846], [2.498773, 2.572625, 33.117622], [2.44118, 2.596634, 40.936597], [1.215693, 1.560361, 27.555277], [1.208142, 1.55038, 35.40391], [1.202988, 1.525451, 43.262821], [3.951889, 1.18754, 27.142169], [3.92114, 1.151525, 35.062412], [3.886609, 1.125147, 42.79527], [1.634555, 4.395155, 27.354995], [1.608866, 4.36524, 35.093934], [1.56939, 4.311165, 43.012139], [4.326585, 3.976989, 26.913868], [4.321864, 3.966385, 34.752436], [4.296359, 3.949054, 42.579018], [5.163964, 5.463808, 21.407531], [5.284974, 5.302157, 29.196076], [5.313823, 5.273357, 37.037488], [5.197042, 5.340593, 44.88186], [3.053636, 2.917904, 29.201609], [3.031233, 2.94414, 37.038725], [3.134207, 2.811987, 44.845028], [5.482563, 0.000987, 23.311631], [5.526145, -0.002584, 31.159385], [5.521287, -0.027755, 39.041778], [2.755712, 2.73251, 23.319907], [2.764145, 2.759416, 31.159385], [2.744278, 2.745367, 38.961613], [2.743823, 2.769692, -0.131781], [5.500044, -0.066442, 27.228217], [5.527003, -0.003617, 35.078173], [5.508537, 0.049415, 43.009551], [2.703192, 2.729458, 27.258994], [2.765003, 2.758383, 35.078173], [2.785643, 2.793202, 42.825262], [2.741282, 5.423352, 25.357348], [2.782098, 5.495552, 33.123602], [2.758404, 5.498113, 40.942729], [-0.011122, 2.658767, 25.316414], [0.037929, 2.721497, 33.121287], [0.008802, 2.689891, 40.956235], [2.735046, 0.071551, 21.133988], [2.750518, 0.015685, 29.221304], [2.747908, 0.021214, 37.032745], [2.722146, 0.055515, 44.827297], [5.478756, 2.78613, 29.20939], [5.492077, 2.795268, 37.035059], [5.564927, 2.830259, 44.924886]]}}, "run_times": ["r²SCAN relaxation of a strained layer in the DFT code, 4 runs (20 atoms): 61 to 95 s each on 16 vCPUs (AMD EPYC, Intel Xeon).", "r²SCAN bands and permittivity of a strained layer in the DFT code, 2 runs (20 atoms): 72 to 172 s each on 16 vCPUs (AMD EPYC, Intel Xeon).", "r²SCAN, HSE06, dielectric-dependent hybrid and spin–orbit levels of a strained layer in the DFT code, 2 runs (20 atoms): 107 to 130 s each on 16 vCPUs (AMD EPYC, Intel Xeon).", "r²SCAN relaxation of the superlattice (120 atoms): 362 s on 16 vCPUs (Intel Xeon)."]}